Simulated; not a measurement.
{"formula": "RhAu2Zn5", "space_group": "I4/mmm", "property": "orbital make-up of the electronic states", "method": {"name": "r²SCAN, with Löwdin's projections of the states", "program": "our DFT code", "known_error": "In our tests on 61 crystals, our DFT code and VASP agreed within 0.05 eV on a centre and 1 point on a share nine times in ten, but another choice of orbitals often changes a share by 10 to 60% of itself, and typically moves a centre by 0.1 eV, or by 0.3 for an early metal's d and 0.7 for a metal's p."}, "notes": ["Our DFT code projects the states on free atoms' orbitals, made orthogonal by Löwdin's method, and our own script averages over energy, so counts and shares are approximate.", "A shell's centre is the mean energy of the middle 80% of its filled states, over all its element's atoms, and its marks are the means around their 10% and 90% points. Its count includes its share of the bonds, so a formally empty shell has one too.", "In our tests against measurement (in arXiv:1505.05245 and arXiv:2007.11150), r²SCAN put the d states of Zn and Cd 1.6 to 3.2 eV too high.", "Energies are from the Fermi level, and states are counted down to −12 eV, or −17 for Zn 3d. A shell may have gaps between its marks, so its centre is a mean and needn't be a level. Weight in a distant band can pull a mark far out, and the centre too.", "Densities of states are of both spins, and are converged to about 5%, except beside narrow peaks and in dips. Those at the Fermi level are averaged over about 0.1 eV, so beside a steep edge they take in its tail.", "These states are calculated without spin–orbit coupling, which would split Au 5d."], "caution": "Some of these results are doubtful; see the notes after them.", "structure": {"cell": {"a": 4.012, "c": 14.533}, "sites": [["Rh", "2a", 0, 0, 0], ["Au", "4e", 0, 0, 0.2399], ["Zn", "2b", 0, 0, 0.5], ["Zn", "8g", 0, 0.5, 0.1182]], "relaxed_in": "r²SCAN", "starting_structure": "a calculated one from the Alexandria database"}, "values": {"filled_shells": {"Rh 4d": {"electrons_per_atom": 8.9, "centre_eV": -2.54, "lower_mark_eV": -4.9, "upper_mark_eV": -1.1}, "Au 5d": {"electrons_per_atom": 9.8, "centre_eV": -5.22, "lower_mark_eV": -7.4, "upper_mark_eV": -3.6}, "Zn 3d": {"electrons_per_atom": 10.0, "centre_eV": -7.82, "lower_mark_eV": -8.4, "upper_mark_eV": -7.0}}, "states_at_the_fermi_level_per_eV_per_atom": 0.25, "mean_states_per_eV_per_atom_in_ranges_from_the_fermi_level": {"−1.5 to 0 eV": 0.34, "−0.3 to 0 eV": 0.27, "0 to 0.3 eV": 0.25, "0 to 1.5 eV": 0.26}, "shares_at_the_fermi_level_percent": {"Rh 4d": 22, "Au 5d": 6, "Zn 3d": 1, "the rest": 70}, "states_at_the_fermi_level_per_eV_per_atom_of_its_element": {"Rh 4d": 0.44, "Au 5d": 0.062, "Zn 3d": 0.005}}, "ground_state": {"method": "r²SCAN", "program": "our DFT code", "energy_above_hull_meV_per_atom": 34, "magnetic_order": "none"}, "notes_on_the_results": {"notes": ["Within 1.5 eV of the Fermi level the density of states, per eV and atom and averaged over about 0.1 eV, is highest (0.63) at the lower end of that range. Within 1.5 eV of the Fermi level it is lowest (0.20) at the upper end of that range.", "The rest of the states lies in shells that aren't named, such as most elements' outer s, or in no orbital, as between the atoms. At the Fermi level it is so large that the named shells are a poor description. Most metals' empty p shells aren't projected on, so their neighbours' counts and shares take in part of that weight."]}, "run_times": {"this_property": ["Our DFT code, r²SCAN single point with density of states (8 atoms, 9×9×9 k-mesh, 17×17×17 k-mesh for the density of states): 17 s on 16 vCPUs (AMD EPYC)."]}}